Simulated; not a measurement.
{"formula": "SrLa5In4", "space_group": "P4/mmm", "property": "relaxed structure and formation energy", "method": {"name": "r²SCAN", "program": "dft", "known_error": "On alloys and other crystals with few anions or none in our tests, it missed measured formation enthalpies by 0.05 eV per atom and volumes by 1.5% on average. Its competing phases and elements may have used any of our builds. Put on one zero, their energies agreed within 0.13 meV per atom in nine of ten, but about one magnetic run in fifty ended in another state."}, "notes": ["DFT took every step of the relaxation. No distortion of lower symmetry was looked for, except any that an order of spins or orbitals brings, so the crystal may be unstable against one.", "The hull is built from a list of measured and predicted phases of these elements, in the same method. Most of those were relaxed by a learned potential and then loosely by DFT, which in a few left the potential's cell as it was.", "The states at the Fermi level are averaged over about 0.1 eV.", "A label such as La1 counts that element's sites, in the structure's order.", "The formation energy is relative to fcc Sr (ferromagnetic in r²SCAN, unlike the real metal; the moments lower that metal by about 8 meV per Sr atom), double hcp La and tetragonal In.", "Our list of phases has no other structure of this formula, so none was compared.", "r²SCAN can give a metal moments that are too large, or that the real one lacks, and can choose the wrong order."], "caution": "Some of these results are doubtful; see the notes after them.", "values": {"formation_energy_eV_per_atom": -0.477, "energy_above_hull_meV_per_atom": 90, "cohesive_energy_eV_per_atom": 3.58, "band_gap_eV": 0.0, "states_at_fermi_level_per_eV_per_atom": 0.48, "unenhanced_sommerfeld_coefficient_mJ_per_K2_per_mol_of_atoms": 1.13, "density_g_per_cm3": 5.94, "volume_Å3_per_atom": 34.73, "magnetic_order": "ferromagnetic", "kind_of_order_is_decided_in_this_method": false, "net_moment_μB_per_formula_unit": 1.28, "dimensions_of_bonding": 3, "is_polar": false, "nearest_neighbours_Å": {"La–In": 3.35, "Sr–Sr": 3.93}, "neighbours": {"Sr": "4 Sr at 3.93 Å and 8 La at 4.33 Å [cuboctahedron]", "La1": "8 In at 3.42 Å and 6 La (4 at 3.93 and 2 at 3.98 Å)", "La2": "4 In at 3.35 Å, 5 La (4 at 3.93 and 1 at 3.94 Å) and 4 Sr at 4.33 Å", "La3": "8 In (4 at 3.42 and 4 at 3.46 Å) and 6 La (4 at 3.93, 1 at 3.94 and 1 at 3.98 Å)", "In1": "8 La (4 at 3.35 and 4 at 3.46 Å)", "In2": "8 La at 3.42 Å"}, "shortest_distances_of_other_pairs_Å": {"In–In": 3.93}, "lowest_mixture_of_other_formulas": [{"formula": "La5In3", "space_group": "I4/mcm", "share_of_atoms": 0.4, "formation_energy_eV_per_atom": -0.547, "structure_is_by_analogy": true}, {"formula": "LaIn", "space_group": "I4/mmm", "share_of_atoms": 0.3, "formation_energy_eV_per_atom": -0.66, "structure_is_from": "our own calculations"}, {"formula": "SrLaIn", "space_group": "Pnma", "share_of_atoms": 0.3, "formation_energy_eV_per_atom": -0.5, "structure_is_from": "OQMD"}], "energy_above_that_mixture_meV_per_atom": 90}, "structure": {"cell": {"a": 3.932, "c": 22.467}, "sites": [["Sr", "1a", 0, 0, 0], ["La", "1d", 0.5, 0.5, 0.5], ["La", "2h", 0.5, 0.5, 0.1476], ["La", "2h", 0.5, 0.5, 0.3227], ["In", "2g", 0, 0, 0.2307], ["In", "2g", 0, 0, 0.4114]], "relaxed_in": "r²SCAN", "before_relaxation": {"source": "a calculated one from the Alexandria database", "space_group": "P4/mmm", "cell": {"a": 3.935, "c": 21.962}, "sites": [["Sr", "1a", 0, 0, 0], ["La", "1d", 0.5, 0.5, 0.5], ["La", "2h", 0.5, 0.5, 0.1397], ["La", "2h", 0.5, 0.5, 0.3185], ["In", "2g", 0, 0, 0.2258], ["In", "2g", 0, 0, 0.4092]]}}, "notes_on_the_results": {"notes": ["Another state ties with parallel spins, which are shown by convention.", "Started from a learned potential's guess instead, DFT relaxes the crystal into another form, which isn't clearly lower.", "The magnetic order is undecided, since the lowest states are too close to rank with confidence."]}, "run_times": {"relaxation_and_ground_state": ["The learned potential PET-MAD, first guess at the structure, which DFT may not use (10 atoms): 14 s on 4 vCPUs (AMD EPYC).", "r²SCAN single point, 14 runs (10 atoms): from 21 s (98 k-points, light settings) to 2.0 min (98 k-points, spin-polarised, light settings) on 4 vCPUs (Intel Xeon), summing to 13 min.", "r²SCAN single point, 27 runs (spin-polarised): from 11 s (20 atoms, 49 k-points, light settings) to 1.7 min (40 atoms, 32 k-points, light settings) on 16 vCPUs, summing to 18 min.", "r²SCAN relaxation, 8 runs (spin-polarised): from 17 s (10 atoms, 50 k-points, 3 steps) to 7.0 min (40 atoms, 128 k-points, 4 steps) on 16 vCPUs, summing to 18 min.", "r²SCAN single point with band energies (10 atoms, 512 k-points, bands at 77 k-points, spin-polarised): 44 s on 16 vCPUs (AMD EPYC).", "Together these used 10 vCPU-hours."]}}